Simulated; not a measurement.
{"formula": "Sc6NiCu", "space_group": "I4/mmm", "property": "Bader charges", "method": {"name": "r²SCAN, with Bader's analysis of the density", "program": "our DFT code", "known_error": "In our tests on over 100 crystals, our DFT code's and VASP's mean charges of an element differed by 0.01 e in the median, and by about 0.3 e at most, in perchlorates, where our DFT code's match a calculation with all the electrons."}, "notes": ["Sites are numbered by element in the order of the structure's list, and are given only where an element's atoms differ by 0.05 e or more.", "A Bader charge is not an oxidation state: in a salt it's usually smaller, and in an alloy it also counts how the atoms share the space.", "Our own script averages the atoms' charges, and gives any maximum of the density on a bond between two like atoms of a non-metal or metalloid to those atoms.", "Electrons between the atoms, as in an electride, count as an atom's unless the density has a maximum there.", "The remaining notes are on the crystal's structure and ground state.", "r²SCAN can give a metal moments that are too large, or that the real one lacks, and can choose the wrong order."], "caution": "The crystal's structure or ground state is in some doubt; see the notes after the results.", "values": {"mean_charges_e": {"Sc": 0.68, "Ni": -2.15, "Cu": -1.92}, "charges_of_unlike_sites_e": {"Sc1": -0.03, "Sc2": 1.03}, "mean_basin_volumes_Å3": {"Sc": 19.1, "Ni": 26.6, "Cu": 25.5}}, "structure": {"cell": {"a": 4.565, "c": 15.983}, "sites": [["Sc", "4e", 0, 0, 0.2498], ["Sc", "8g", 0, 0.5, 0.0971], ["Ni", "2a", 0, 0, 0], ["Cu", "2b", 0, 0, 0.5]], "relaxed_in": "r²SCAN", "starting_structure": "a calculated one from the Alexandria database"}, "ground_state": {"method": "r²SCAN", "program": "our DFT code", "energy_above_hull_meV_per_atom": 68, "magnetic_order": "antiferromagnetic", "kind_of_order_is_decided_in_this_method": false}, "notes_on_the_results": {"notes": ["The remaining notes are on the crystal's structure and ground state.", "The magnetic order is undecided, since the lowest states are too close to rank with confidence."]}, "run_times": {"this_property": ["Our DFT code, r²SCAN single point with Bader charges (16 atoms, 256 k-points, spin-polarised): 49 s on 16 vCPUs (AMD EPYC)."]}}